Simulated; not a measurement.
{"formula": "Rb5UTe5", "space_group": "C2/m", "property": "band gap", "method": {"name": "HSE06, without phonons or spin–orbit coupling", "program": "dft", "known_error": "We have no test on such magnets, and in our tests on four magnetic dioxides of actinides HSE06 missed the measured gap by 0.3 eV on average."}, "notes": ["Whether the gap is direct is judged in the zone of the magnetic cell, which is twice as large as the crystal's primitive cell and folds its bands.", "Spin–orbit coupling, which is left out, splits a partly filled f shell, and may change this gap markedly.", "The remaining notes are on the crystal's structure and ground state.", "A partly filled 5f shell has several states in r²SCAN, and a calculation can end in one that is up to 0.1 eV per atom above the lowest, with another gap and another ranking of the magnetic orders.", "The ground state's moments on uranium are the spins alone, without the orbital moments that spin–orbit coupling brings. The real moments on uranium, and their order, may be quite different, or they may vanish.", "r²SCAN+rVV10 can choose the wrong magnetic order, or give one to a crystal that really has none."], "caution": "The crystal's structure or ground state is in some doubt; see the notes after the results.", "values": {"band_gap_eV": 1.08, "gap_type": "direct", "least_direct_gap_eV": 1.08, "band_gap_with_spin_orbit_eV": null}, "structure": {"cell": {"a": 16.601, "b": 6.69, "c": 9.735, "beta": 110.41}, "sites": [["Rb", "2a", 0, 0, 0], ["Rb", "4i", 0.2983, 0, 0.1917], ["Rb", "4i", 0.3293, 0, 0.6701], ["U", "2c", 0, 0, 0.5], ["Te", "2d", 0, 0.5, 0.5], ["Te", "4i", 0.1339, 0, 0.3649], ["Te", "4i", 0.1394, 0, 0.797]], "relaxed_in": "r²SCAN+rVV10", "starting_structure": "a calculated one from the Alexandria database"}, "ground_state": {"method": "r²SCAN+rVV10", "program": "dft", "energy_above_hull_meV_per_atom": 101, "band_gap_eV": 0.64, "band_gap_with_spin_orbit_eV": 0.58, "magnetic_order": "antiferromagnetic"}, "notes_on_the_results": {"notes": ["HSE06 with spin–orbit coupling isn't set up here for magnets. The change that the coupling makes in r²SCAN+rVV10 would leave a gap of 1.02 eV, but what it does to this partly filled shell there needn't hold in HSE06.", "The remaining notes are on the crystal's structure and ground state.", "The ground state's band edges weren't searched for again with spin–orbit coupling, so its gap with that may be too wide."]}, "run_times": {"this_property": ["HSE06 single point with band energies, 2 runs (22 atoms, 8 k-points, bands at 7 k-points, spin-polarised): 53 to 63 min each on 32 vCPUs (Intel Xeon).", "PBEsol+U single point, 4 runs (22 atoms, 4 k-points, spin-polarised): 43 s to 8.8 min each on 4 vCPUs (Intel Xeon), summing to 12 min.", "PBEsol+U search for the lowest filling of the orbitals (22 atoms, 4 k-points, spin-polarised, light settings): 2.0 min on 4 vCPUs (Intel Xeon).", "Together these used 63 vCPU-hours."]}}